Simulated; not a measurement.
{"formula": "Ca4LaO(BO3)3", "space_group": "Cm", "property": "effective masses", "method": {"name": "r²SCAN without spin–orbit coupling or phonons, as the bare bands' conductivity masses, averaged over each edge's carriers at 300 K", "program": "The DFT code and BoltzTraP2 26.3.1", "known_error": "In our tests against HSE06 with spin–orbit coupling, r²SCAN's mean masses were 8% off for the electrons of 12 semiconductors and 13% off for the holes of nine, which were mostly too light."}, "notes": ["A carrier's mass is the harmonic mean over directions.", "The distance to the next band is the least at one k-point, among the states within 0.1 eV of the edge.", "The remaining notes are on the crystal's structure and ground state.", "The gap in r²SCAN is typically 20 to 30% too narrow, by our tests."], "structure": {"cell": {"a": 8.147, "b": 16.047, "c": 3.628, "beta": 101.41}, "sites": [["Ca", "4b", 0, 0.1144, 0], ["Ca", "4b", 0.1287, 0.3186, 0.3379], ["La", "2a", 0.3533, 0, 0.6652], ["B", "2a", 0.7411, 0, 0.3764], ["B", "4b", 0.3129, 0.1958, 0.7577], ["O", "2a", 0.1734, 0, 0.0819], ["O", "2a", 0.5682, 0, 0.279], ["O", "4b", 0.1601, 0.1688, 0.5587], ["O", "4b", 0.3221, 0.2706, 0.9453], ["O", "4b", 0.326, 0.4252, 0.4247], ["O", "4b", 0.4554, 0.1485, 0.7629]], "relaxed_in": "r²SCAN", "starting_structure": "a measured one from the Crystallography Open Database"}, "values": {"electron_mass_mₑ": 1.0, "electron_masses_by_direction_mₑ": {"along c": 0.6, "along b": 0.99, "normal to the bc plane": 3.4}, "electron_density_of_states_mass_mₑ": 1.0, "effective_density_of_conduction_states_at_300_K_per_cm3": 2.7e+19, "conduction_bottom_at": "Γ", "distance_to_the_next_conduction_band_eV": 0.31, "hole_mass_mₑ": 2.4, "hole_masses_by_direction_mₑ": {"along b": 1.9, "at 29° from the normal to the bc plane": 1.9, "at 29° from c": 5.8}, "hole_density_of_states_mass_mₑ": 2.5, "effective_density_of_valence_states_at_300_K_per_cm3": 9.9e+19, "valence_top_at": "Γ", "distance_to_the_next_valence_band_eV": 0.24}, "ground_state": {"method": "r²SCAN", "program": "dft", "energy_above_hull_meV_per_atom": 1, "magnetic_order": "none"}, "run_times": {"this_property": ["r²SCAN single point with band energies, 5 runs (18 atoms, 48 k-points): from 21 s (bands at 270 k-points) to 36 s (bands at 261 k-points) on 16 vCPUs (AMD EPYC), summing to 2.2 min.", "BoltzTraP2, band interpolation and Boltzmann transport (18 atoms, 6 bands, 577 irreducible k-points): 4 s on 4 vCPUs (AMD EPYC).", "Together these used 36 vCPU-minutes."]}}